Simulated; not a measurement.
{"formula": "SrCaNF", "space_group": "R3m", "property": "band gap under pressure", "method": {"name": "r²SCAN, from cells of slightly less and more volume with the shape and atoms relaxed, at 0 K", "program": "dft", "known_error": "In our tests of r²SCAN on nine mostly stiff crystals without moments, the gap's dE/d ln V was on average 1.0 eV from the measured one and its dE/dP 7 meV per GPa, though a soft crystal's error per GPa can be many times that."}, "notes": ["The remaining notes are on the crystal's structure and ground state.", "The gap in r²SCAN is typically 20 to 30% too narrow, by our tests."], "structure": {"cell": {"a": 3.644, "c": 17.791}, "sites": [["Sr", "3a", 0, 0, 0], ["Ca", "3a", 0, 0, 0.4805], ["N", "3a", 0, 0, 0.7462], ["F", "3a", 0, 0, 0.2378]], "relaxed_in": "r²SCAN", "starting_structure": "a calculated one from the Open Quantum Materials Database"}, "values": {"gap_slope_with_pressure_meV_per_GPa": 62.5, "gap_slope_with_log_volume_eV": -4.07, "least_direct_gap_slope_with_log_volume_eV": -4.16, "hydrostatic_bulk_modulus_GPa": 65.0}, "ground_state": {"method": "r²SCAN", "program": "dft", "energy_above_hull_meV_per_atom": 21, "band_gap_eV": 2.2, "magnetic_order": "none"}, "notes_on_the_results": {"notes": ["With 2% less and more volume (steps of 0.02 in ln V), and the shape and atoms relaxed, the pressure changes by +1.36 and −1.24 GPa, which is a bulk modulus of 65.0 GPa. Each 1% of volume changes a by 0.28% and c by 0.45%.", "The r²SCAN gap changes by +84 meV when squeezed and by −78 meV when stretched, so dE/d ln V is −4.07 eV and dE/dP is 62.5 meV per GPa.", "The least direct gap changes by +86 meV when squeezed and by −80 meV when stretched, so its dE/d ln V is −4.16 eV and its dE/dP is 64.0 meV per GPa."]}, "run_times": {"this_property": ["r²SCAN relaxation in a fixed cell, 5 runs (4 atoms, 500 k-points): from 8 s (1 step) to 15 s (4 steps) on 4 vCPUs (AMD EPYC), summing to 58 s.", "r²SCAN single point with band energies, 3 runs (4 atoms, 196 k-points, bands at 37 k-points): 6 to 7 s each on 4 vCPUs (AMD EPYC), summing to 19 s.", "Together these used 5.1 vCPU-minutes."]}}